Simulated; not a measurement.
{"formula": "AgScS2", "space_group": "P-3m1", "property": "point defect", "of": {"defect": "Mn on Sc's site"}, "method": {"name": "r²SCAN supercell at one k-point, searched from several starting structures in PBEsol, corrected for its size, and set against HSE06's band edges", "program": "VASP 6.6.1, with our DFT code for the band edges and the permittivity, and pydefect 0.10.1 for the correction", "known_error": "Twenty-nine levels of Ti to Cu, nearly all in tetrahedral semiconductors, were 0.2 eV from measured ones on average, but both in gaps of over 3.5 eV were 0.8 too high; formation energies were 0.5 eV off for Schottky and Frenkel pairs, nearly all in halides, and a like calculation of neutral oxygen vacancies was 0.8 eV off."}, "notes": ["Charges from +4 to −2 were calculated, in a supercell of 48 atoms whose images lie 9.8 Å apart. There, at one mean-value k-point, away from Γ, VASP relaxed 43 defect structures with PBEsol, and then, with r²SCAN, the best at each charge that the defect held. A relaxation stops, often at its first step in the second functional, once it is predicted to gain under 4 meV more in the first or 8 meV in the second, and that gain is counted. One that runs out of steps may have up to 50 meV left. The size correction (after Kumagai and Oba) uses a static permittivity of 15 to 30 by axis.", "Where Mn has a partly filled d or f shell, its levels are less sure, since r²SCAN misplaces such a shell.", "Only the nearest neighbours are listed, so longer bonds may be left out.", "The remaining notes are on the crystal's structure and ground state.", "r²SCAN puts Cu's and Ag's filled d levels too high, so such a compound's gap is typically 0.6 to 1.1 eV too narrow, and can close."], "caution": "Some of these results are doubtful; see the notes after them.", "values": {"host_band_gap_eV": 1.94, "stable_charges": [1, 0, -1], "transition_levels": [{"charges": "+1/0", "above_valence_band_eV": 0.47, "below_conduction_band_eV": 1.46}, {"charges": "0/-1", "above_valence_band_eV": 0.74, "below_conduction_band_eV": 1.19}], "formation_energy_with_fermi_level_at_valence_band_top_eV": {"+1": 0.01, "0": 0.49, "-1": 1.24}, "formation_energy_with_fermi_level_in_mid_gap_eV": 0.27, "growth_for_these_energies": {"favours_the_defect": "most", "chemical_potentials_from_elements_at_0_K_eV": {"Mn": -2.25, "Sc": -5.43}, "in_equilibrium_with": ["solid Ag₂S from the Materials Project", "solid AgMn₂S₄ (structure by analogy)", "solid MnSc₂S₄ from the Materials Project"]}, "unpaired_electrons": {"+1": 3, "0": 4, "-1": 5}, "capture_of_a_carrier": {"charge_before": 0, "captures": "electron", "zero_phonon_line_eV": 1.19, "relaxation_energy_eV": 0.42, "mean_phonon_energy_meV": 30, "huang_rhys_factor": null, "classical_barrier_to_nonradiative_capture_eV": null, "emission_peak_if_radiative_eV": 0.77, "emission_width_at_300_K_eV": 0.37}}, "structure": {"cell": {"a": 3.718, "c": 6.434}, "sites": [["Ag", "1a", 0, 0, 0], ["Sc", "1b", 0, 0, 0.5], ["S", "2d", "1/3", "2/3", 0.2739]], "relaxed_in": "r²SCAN", "starting_structure": "a calculated one from the Open Quantum Materials Database"}, "ground_state": {"method": "r²SCAN", "program": "our DFT code", "energy_above_hull_meV_per_atom": 0, "magnetic_order": "none"}, "notes_on_the_results": {"notes": ["Aligned by the mean electrostatic potential, HSE06's valence-band top lies 0.39 eV below r²SCAN's, and its conduction-band bottom 0.26 eV above r²SCAN's, whose gap is 1.29 eV with the supercell's settings. Unless it is said below, a deep level stays put while those edges move, so its depth changes by that edge's shift.", "At a charge of +1, with three unpaired electrons and 88% of the atoms' spin on one Mn, it has 6 S at 2.43 to 2.47 Å, where Sc had 6 S at 2.59 Å. At a charge of 0, with four unpaired electrons and 91% of the atoms' spin on one Mn, it has 6 S at 2.45 to 2.67 Å, where Sc had 6 S at 2.59 Å. At a charge of −1, with five unpaired electrons and 94% of the atoms' spin on one Mn, it has 6 S at 2.60 Å, where Sc had 6 S at 2.59 Å.", "At a charge of 0 the defect can capture an electron from the conduction-band bottom, which frees 1.19 eV. The atoms then move, by 2.1 amu^½ Å in mass-weighted distance, and give 0.42 eV to phonons, so the emission peaks at 0.77 eV. Of that relaxation, 0.14 eV is the correction for the cell's size, mostly for the ions' polarisation beyond it. The motion and its forces are only those within the cell. By the forces that set off that motion, the phonons' mean energy is 30 meV. That makes the band 0.27 eV wide at half its height in the cold, and 0.37 eV at 300 K. The classical barrier to capture and the Huang–Rhys factor are too sensitive to the small forces that were left on the initial structure to be given. Any error in HSE06's gap passes into these energies. Stiff modes rule the phonons' mean energy, so a Huang–Rhys factor made from it would be a lower bound. This isn't the light of a transition within Mn's own d or f shells, which wasn't calculated. In our tests in GaN, this method's emission peaks were 0.15 to 0.9 eV too low.", "These numbers aren't settled, and are only for information. With the Fermi level at the valence-band top, the formation energy came out at 2.60 eV at a charge of +4.", "With the Fermi level at the valence-band top, the formation energy is 2.45 eV at a charge of +2 and 5.68 eV at −2. By these runs those charges are never stable, and in a larger cell the defect may not keep them.", "Elemental Mn is taken as antiferromagnetic, body-centred cubic δ-Mn. That came out below α-Mn, the real form at room temperature, in the collinear magnetic orders that we calculated. With the Fermi level less than 0.70 eV below the conduction-band bottom its energy is below zero, so it would form until it had pushed the Fermi level back.", "Another form of this crystal is 4 meV per atom lower, so this one may be unstable to a distortion that this supercell can't hold."]}, "run_times": {"this_property": ["Our DFT code, r²SCAN single point (4 atoms, 144 k-points): 7 s on 4 vCPUs (Intel Xeon).", "Our DFT code, HSE06 single point with band energies (4 atoms, 243 k-points, bands at 3 k-points): 30 s on 16 vCPUs (Intel Xeon).", "Our DFT code, r²SCAN single point with band energies (4 atoms, 288 k-points, bands at 4 k-points): 8 s on 4 vCPUs (Intel Xeon).", "Our DFT code, r²SCAN DFPT Γ-point phonons, permittivity and Born charges with their ground state (4 atoms, 243 k-points, further k-points of its own for the field's response): 41 s on 4 vCPUs (AMD EPYC).", "Our DFT code, r²SCAN DFPT Γ-point phonons with their ground state (4 atoms, 972 k-points): 13 s on 16 vCPUs (AMD EPYC).", "pydefect, finite-size charge corrections, 47 runs: 1 to 3 s each on 4 vCPUs, summing to 96 s.", "Its runs, timed or not, include those on the perfect crystal, and any on an element, but not those behind its hull of competing phases."]}}